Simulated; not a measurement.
{"formula": "Fe3Co2Ir4", "space_group": "C2/m", "property": "Bader charges", "method": {"name": "r²SCAN, with Bader's analysis of the density", "program": "our DFT code", "known_error": "In our tests on over 100 crystals, our DFT code's and VASP's mean charges of an element differed by 0.01 e in the median, and by about 0.3 e at most, in perchlorates, where our DFT code's match a calculation with all the electrons."}, "notes": ["Sites are numbered by element in the order of the structure's list, and are given only where an element's atoms differ by 0.05 e or more.", "A Bader charge is not an oxidation state: in a salt it's usually smaller, and in an alloy it also counts how the atoms share the space.", "Our own script averages the atoms' charges, and gives any maximum of the density on a bond between two like atoms of a non-metal or metalloid to those atoms.", "Electrons between the atoms, as in an electride, count as an atom's unless the density has a maximum there.", "The values leave out spin–orbit coupling.", "The remaining notes are on the crystal's structure and ground state.", "r²SCAN puts the magnetic metals Cr, Fe and Co too low in energy beside many of their compounds, so one that has been made can seem unstable, most of all where that element is among its competing phases.", "r²SCAN can give a metal moments that are too large, or that the real one lacks, and can choose the wrong order."], "structure": {"cell": {"a": 8.177, "b": 3.734, "c": 7.949, "beta": 106.74}, "sites": [["Fe", "2a", 0, 0, 0], ["Fe", "4i", 0.3326, 0, 0.4305], ["Co", "4i", 0.329, 0, 0.7737], ["Ir", "4i", 0.0109, 0, 0.339], ["Ir", "4i", 0.3356, 0, 0.1109]], "relaxed_in": "r²SCAN", "starting_structure": "a calculated one from the Alexandria database"}, "values": {"mean_charges_e": {"Fe": 0.67, "Co": 0.36, "Ir": -0.68}, "charges_of_unlike_sites_e": {"Fe1": 0.77, "Fe2": 0.62, "Ir1": -0.76, "Ir2": -0.59}, "mean_basin_volumes_Å3": {"Fe": 9.8, "Co": 10.2, "Ir": 16.7}}, "ground_state": {"method": "r²SCAN", "program": "our DFT code", "energy_above_hull_meV_per_atom": 104, "magnetic_order": "antiferromagnetic"}, "run_times": {"this_property": ["Our DFT code, r²SCAN single point with Bader charges (18 atoms, 480 k-points, spin-polarised): 2.9 min on 16 vCPUs (Intel Xeon)."]}}